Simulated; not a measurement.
{"title": "Selective deposition: binding and first reactions of triazole [1,2,4-triazole] on amorphous SiO₂ with 4.1 OH per nm²", "notation": "A star marks what is bound to the surface.", "series": [{"series": "Selective deposition: triazole [1,2,4-triazole] on each surface", "what_changes": "the surface"}, {"series": "Selective deposition: each inhibitor on amorphous SiO₂ with 4.1 OH per nm²", "what_changes": "the inhibitor"}], "method": {"slab": "The slab was cut from a glass that the learned potential PET-MAD-S 1.6 quenched from the melt, and that r²SCAN+rVV10 relaxed to zero stress. Its lower part is held, and the cut bonds there are capped with H or OH. That potential chose which silanols to condense, and annealed the top, and r²SCAN+rVV10 then chose among several forms. For this record DFT relaxed all but the 34 held atoms of the slab's 101 (Si₂₉H₁₂O₆₀), in a periodic cell of 12.05 by 12.04 Å at 91° (1.45 nm²) that is 30 Å high.", "dft": "Plane-wave PAW DFT, with a cutoff of 540 eV (around which the plane waves fade out), the Γ point alone, Gaussian smearing of 0.01 eV and a dipole correction. Each gas is one molecule in a box, at the same cutoff. Structures were converged on r²SCAN+rVV10's own forces, to 0.03 eV/Å unless a doubt says otherwise, by our optimiser, in which a learned potential only chooses the next point. Each energy is then a single point with a search for lower electronic states, magnetic ones included. The values in HSE06-D3(BJ), optB88-vdW, rev-vdW-DF2 and ωB97M-V are such single points on r²SCAN+rVV10's structures, and not those methods' own minima or saddles.", "search_for_poses": "Poses of the whole molecule were proposed by the learned potential PET-MAD-S 1.6.0 and another learned potential, from 240 starts and by brief heating. DFT relaxed 6 of the lowest. The bound state is the lowest that stayed whole, of those and of the reactions' own starts, and a lower one may exist.", "search_for_reactions": "The sorts of reaction were chosen by rule, from the molecule's groups and the face's sites. Each was searched with the potential PET-MAD (PET-MAD-S 1.6, learned from r²SCAN without spin), with D3(BJ) added, from many docked starts at a few sites of each kind and from the lowest poses, by climbing from half-made bonds and by driving them. A second search with a learned potential proposed further paths. DFT followed the likeliest paths of the likeliest sorts, going by their tops and by how firmly their products are held. A product is its own path's, and a lower one may lie at another site. A saddle has a negative curvature in DFT, and was followed down on both sides. No barrier was searched for between the gas, the bound state and a path's own start. A lower path, or another reaction altogether, may exist.", "warnings": "The optimiser's points go through the program's interface for dynamics, which can warn of a trajectory's energy whenever the search jumps to an unrelated structure. A real change of electronic state at a given structure shows against its single point, and is then listed as a doubt.", "states": "All of these are r²SCAN+rVV10's, unless a key names another method. An atom's number is its place in the cell, and a bonded neighbour is any atom within about 1.3 times the sum of the covalent radii, which at a saddle can be a mere contact. Energies count from the surface before the step, with any arriving gas far away. An imaginary wavenumber is from DFT's curvature along a direction that the optimiser's model gave, so its size is a lower limit. A slab's gap and edges are those of the whole thin slab at its k-points, surface states and underside included, so they aren't the material's own. Where a molecule has no bound empty level, its LUMO is a state of its box. The dipole is the whole cell's, and is positive where its positive end is on top. Lists of vibrations hold the other atoms still, and so can give a smaller imaginary one. Positions are those of the molecule and the atoms that hold it, with the vacuum along +z."}, "known_errors": ["This method's transition states missed our check against measurements: r²SCAN+rVV10 put 18 of 19, mostly of small molecules on silicon and metals, lower against the gas than experiments do, and was off by 0.38 eV on average (76% of their mean size, or 3.7 decades in a rate at 250 °C), and rev-vdW-DF2 by 0.30 eV (59%). A second check judged r²SCAN+rVV10's mean errors by pass marks that we fixed beforehand. Its measurements are mostly of small molecules, and its desorptions mostly of weakly bound ones, near 200 K. The 55 free-energy barriers to desorption from metals were 22% off, mostly too high, which passes, but is no better than guessing one value for all (rev-vdW-DF2 was 30% off, mostly too low, and misses). Without Au and Ag r²SCAN+rVV10's error is 32%, which would miss. The 31 on bare oxides and graphite were 18% off, which passes (rev-vdW-DF2 was 29% off, and misses). The 20 prefactors of desorption were 1.5 decades off, mostly too high, which only just passes, but is no better than guessing one value for all. The 16 free-energy barriers to a first reaction on metals were 26% off, mostly too low, which misses (rev-vdW-DF2 was 26% off, mostly too low, and misses). The 14 free-energy barriers to a layer's decomposition on metals were 51% off, mostly too high, which misses, and is no better than guessing one value for all (rev-vdW-DF2 was 50% off, and misses). The worst was four times too high, in a perfect layer that left its fragments no free site, and 3 more layers gave no value. The 10 chances that a precursor reacts at a collision were 4.2 decades off, too high in 8, which misses, and is no better than guessing one value for all (rev-vdW-DF2 was 4.0 decades off, too high in 8, and misses). About half of those references are our estimates from the dose that saturates a face, whereas the calculation is for its best site. The 12 chances that H₂ or CH₄ reacts at a collision with a metal were 1.6 decades off, too high in 12, which passes (rev-vdW-DF2 was 1.0 decades off, too high in 10, and passes). The 43 full layers' densities were 27% off, which misses. On metals the outcome was right for 42 of 43 molecules that react on heating, and 18 of 27 that leave whole, which misses. Another 5 of its slowest cases hadn't ended. No rate was checked for a precursor of Mo, Ru or Hf, on a native oxide, or for any precursor on a layer.", "In r²SCAN+rVV10, 39 bound states moved by 0.02 eV on average (1% of the binding), and by 0.2 eV at most. The tops of 34 fastest reactions moved by 0.11 eV (11% of the barrier): four were lower by 0.1 to 0.5 eV, and three were higher, the worst by 0.8 and 1.2 eV. Once a slower reaction's top fell by 0.5 eV, which made it the fastest. Both searches share their potentials and their rules for sites, so they can miss the same path.", "Outside the rates, energies are electronic ones, extrapolated to no smearing, with no zero-point, thermal or entropy terms and no spin–orbit coupling. They hold for this slab and coverage, and the slab's size wasn't varied for this case.", "The face is one ideal slab, without steps, defects or impurities other than any that its description names, and it carries one such molecule in each cell.", "These are calculated steps on ideal slabs, and no forecast of whether or where a film grows, even where the methods agree. A rule that we built on such steps called 22 of 50 published cases of selective deposition rightly (44%), where always saying “no selectivity” gets 25.", "The SiO₂ slab isn't in its lowest form. The values here count from the slab as it was prepared, unless they say otherwise."], "doubts": ["This is one patch of 1.5 nm² of one glass, whose sites differ from each other and from other patches'. It has strained small rings, and hollows about 5 Å deep."], "binding": {"value": {"quantity": "adsorption energy, which is negative where it binds. With its sign turned it's the barrier to desorption, if none lies in the way of adsorption", "eV": {"r²SCAN+rVV10": -1.26, "HSE06-D3(BJ)": -1.24, "optB88-vdW": -1.33, "rev-vdW-DF2": -1.18, "ωB97M-V": -1.26}, "agreement": "The slab's 5 methods with dispersion agree on the sign, and span 0.15 eV, or 12% of r²SCAN+rVV10's value."}, "relaxed_poses_above_the_lowest_in_r²SCAN+rVV10_eV": "0.00, 0.01, 0.04, 0.08, 0.10, 0.18. These are the relaxations' own energies, before any search for a lower magnetic state.", "held_by": "2 hydrogen bonds between its N and the face's H and 1 hydrogen bond between its H and the face's O", "shortest_distances_Å": {"its N to the face's H": 1.81, "its H to the face's O": 1.92}, "states": {"the surface alone": {"bonded_neighbours_Å": {"H95": "O94 0.97", "H101": "O100 0.96"}, "bader_charges_e": {"H95": 0.65, "H101": 0.62}, "gap_eV": {"r²SCAN+rVV10": 6.22, "HSE06-D3(BJ)": 7.34}, "band_edges_from_the_vacuum_eV": {"r²SCAN+rVV10": {"highest_filled": -8.15, "lowest_empty": -1.93}, "HSE06-D3(BJ)": {"highest_filled": -9.09, "lowest_empty": -1.75}}, "dipole_e_Å": -0.49}, "the free molecule": {"bonded_neighbours_Å": {"N103": "C104 1.32, C102 1.36", "N106": "C102 1.32, N105 1.35"}, "bader_charges_e": {"N103": -1.18, "N106": -0.7}, "homo_lumo_gap_eV": {"r²SCAN+rVV10": 6.06, "HSE06-D3(BJ)": 6.96}}, "the bound molecule": {"bonded_neighbours_Å": {"H95": "O94 0.98", "H101": "O100 0.99", "N103": "C104 1.33, C102 1.36", "N106": "C102 1.32, N105 1.35"}, "bader_charges_e": {"H95": 0.66, "H101": 0.65, "N103": -1.23, "N106": -0.75, "sum over the atoms from the gas": 0.07}, "gap_eV": {"r²SCAN+rVV10": 6.03, "HSE06-D3(BJ)": 6.79}, "dipole_e_Å": -0.37}}, "vibrations": {"method": "r²SCAN+rVV10, harmonic, with imaginary wavenumbers written as negative", "moving_atoms": "C2H6N3O", "zero_point_energy_less_the_reactants_eV": 0.06, "wavenumbers_per_cm": [3509, 3365, 3303, 3273, 3254, 3038, 1552, 1504, 1392, 1319, 1282, 1187, 1180, 1128, 1090, 1037, 997, 988, 894, 880, 872, 838, 821, 808, 750, 696, 656, 624, 304, 256, 139, 122, 105, 75, 53, 44]}, "positions_Å": "O94 7.40 5.58 15.66; H95 6.43 5.69 15.55; O100 -0.36 5.17 15.74; H101 0.61 5.00 15.86; C102 3.40 5.73 15.85; N103 2.41 4.81 15.91; C104 3.07 3.66 15.93; N105 4.38 3.88 15.89; N106 4.62 5.21 15.83; H107 3.24 6.79 15.82; H108 2.63 2.67 15.97; H109 5.18 3.25 15.96"}, "reactions": [{"sort": "condensation of its N–H with the face's O–H group", "equation": "OH* + triazole → C₂H₂N₃* + H₂O", "reacting_bonds": {"where_the_path's_search_began": "in place of an OH bonded to one Si, with the acid's other N binding", "bonds_to_form": ["H109–O92", "Si71–N106"], "bonds_to_break": ["N105–H109", "Si71–O92"]}, "outcome": "Three saddles were found on the path. The product has a lower form, which a learned potential found and DFT relaxed, and the way to it wasn't calculated.", "clusters": "A value “on a cluster” is the slab's in ωB97M-V, plus the named method's less ωB97M-V's on C2H7N3O4Si, which is cut from each structure around the reacting atoms, with H on its 3 cut bonds. A gas is its own cluster. Those runs are the DFT code's, all-electron and scalar-relativistic, with the functionals in x2c-TZVPPall with added diffuse functions, and with no counterpoise correction. CCSD(T) is on restricted Hartree–Fock orbitals, with a frozen core and frozen natural orbitals, in x2c-TZVPPall, and MP2 adds the step to x2c-QZVPPall with diffuse functions, without extrapolating. Whatever the cluster leaves out, such as most of a molecule's binding by dispersion, stays the hybrid's. As a test of the cut, the change from r²SCAN+rVV10 to ωB97M-V in the barrier differs by 0.00 eV between cluster and slab, or 1% of that value.", "values": [{"quantity": "barrier, from the bound molecule to the highest saddle", "eV": {"r²SCAN+rVV10": 1.36, "HSE06-D3(BJ)": 1.4, "optB88-vdW": 1.39, "rev-vdW-DF2": 1.32, "ωB97M-V": 1.42}, "agreement": "The slab's 5 methods with dispersion span 0.10 eV, or 7% of r²SCAN+rVV10's value."}, {"quantity": "energy of the highest saddle, from the reactants apart", "eV": {"r²SCAN+rVV10": 0.11, "CCSD(T) on a cluster": 0.23, "HSE06-D3(BJ)": 0.16, "optB88-vdW": 0.06, "rev-vdW-DF2": 0.15, "ωB97M-V": 0.16}, "agreement": "The slab's 5 methods with dispersion agree on the sign, and span 0.10 eV, or 91% of r²SCAN+rVV10's value."}, {"quantity": "reaction energy with all the products on the surface, from the reactants apart", "eV": {"r²SCAN+rVV10": -0.23, "CCSD(T) on a cluster": -0.24, "HSE06-D3(BJ)": -0.31, "optB88-vdW": -0.34, "rev-vdW-DF2": -0.25, "ωB97M-V": -0.21}, "agreement": "The slab's 5 methods with dispersion agree on the sign, and span 0.13 eV, or 57% of r²SCAN+rVV10's value."}, {"quantity": "reaction energy with the by-product in the gas, from the reactants apart", "eV": {"r²SCAN+rVV10": 0.5, "CCSD(T) on a cluster": 0.42, "HSE06-D3(BJ)": 0.43, "optB88-vdW": 0.4, "rev-vdW-DF2": 0.46, "ωB97M-V": 0.46}, "agreement": "The slab's 5 methods with dispersion agree on the sign, and span 0.10 eV, or 20% of r²SCAN+rVV10's value."}, {"quantity": "the same, with the product in its settled form", "eV": {"r²SCAN+rVV10": 0.29, "HSE06-D3(BJ)": 0.24, "optB88-vdW": 0.18, "rev-vdW-DF2": 0.26, "ωB97M-V": 0.25}, "agreement": "The slab's 5 methods with dispersion agree on the sign, and span 0.11 eV, or 38% of r²SCAN+rVV10's value."}, {"quantity": "desorption energy of the by-product, which includes the surface's relaxation afterwards, with no barrier searched for", "eV": {"r²SCAN+rVV10": 0.73, "CCSD(T) on a cluster": 0.66, "HSE06-D3(BJ)": 0.73, "optB88-vdW": 0.74, "rev-vdW-DF2": 0.71, "ωB97M-V": 0.67}, "agreement": "The slab's 5 methods with dispersion agree on the sign, and span 0.07 eV, or 10% of r²SCAN+rVV10's value."}], "states": [{"state": "the path's start", "is": "a minimum", "energy_eV": -0.22, "lengths_Å": {"H109–O92": 3.61, "Si71–N106": 2.84, "N105–H109": 1.02, "Si71–O92": 1.63}, "bonded_neighbours_Å": {"Si71": "O78 1.62, O65 1.62, O92 1.63, O66 1.66", "O92": "H93 0.96, Si71 1.63", "N105": "H109 1.02, C104 1.34, N106 1.35", "N106": "C102 1.32, N105 1.35", "H109": "N105 1.02"}, "bader_charges_e": {"Si71": 3.35, "O92": -1.43, "N105": -0.87, "N106": -0.72, "H109": 0.5, "sum over the atoms from the gas": 0.03}, "gap_eV": {"r²SCAN+rVV10": 5.46, "HSE06-D3(BJ)": 6.23}, "dipole_e_Å": -0.28}, {"state": "saddle 1", "is": "a saddle", "energy_eV": 0.11, "lengths_Å": {"H109–O92": 2.32, "Si71–N106": 2.07, "N105–H109": 1.01, "Si71–O92": 1.68}, "angles_deg": {"N105–H109–O92": 94, "Si71–O92–H109": 97, "O92–Si71–N106": 77}, "imaginary_wavenumber_per_cm": 52, "bonded_neighbours_Å": {"Si71": "O78 1.62, O65 1.67, O92 1.68, O66 1.71, N106 2.07", "O92": "H93 0.96, Si71 1.68", "N105": "H109 1.01, C104 1.33, N106 1.35", "N106": "C102 1.32, N105 1.35, Si71 2.07", "H109": "N105 1.01"}, "bader_charges_e": {"Si71": 3.34, "O92": -1.41, "N105": -0.83, "N106": -0.86, "H109": 0.51}, "gap_eV": {"r²SCAN+rVV10": 5.23, "HSE06-D3(BJ)": 6.57}, "dipole_e_Å": 0.12}, {"state": "intermediate 1", "is": "a minimum", "energy_eV": -0.07, "lengths_Å": {"H109–O92": 1.83, "Si71–N106": 1.94, "N105–H109": 1.02, "Si71–O92": 1.72}}, {"state": "saddle 2", "is": "a saddle", "energy_eV": 0.05, "lengths_Å": {"H109–O92": 1.32, "Si71–N106": 1.88, "N105–H109": 1.18, "Si71–O92": 1.81}, "angles_deg": {"N105–H109–O92": 137, "Si71–O92–H109": 103, "O92–Si71–N106": 81}, "imaginary_wavenumber_per_cm": 743, "bonded_neighbours_Å": {"Si71": "O78 1.64, O66 1.67, O65 1.69, O92 1.81, N106 1.88", "O92": "H93 0.96, Si71 1.81", "N105": "H109 1.18, C104 1.32, N106 1.36", "N106": "C102 1.33, N105 1.36, Si71 1.88", "H109": "N105 1.18"}, "bader_charges_e": {"Si71": 3.35, "O92": -1.35, "N105": -0.85, "N106": -1.04, "H109": 0.6}, "gap_eV": {"r²SCAN+rVV10": 5.17, "HSE06-D3(BJ)": 6.5}, "dipole_e_Å": -0.04}, {"state": "intermediate 2", "is": "a minimum", "energy_eV": -0.2, "lengths_Å": {"H109–O92": 0.99, "Si71–N106": 1.81, "N105–H109": 1.78, "Si71–O92": 1.98}}, {"state": "saddle 3", "is": "a saddle", "energy_eV": -0.04, "lengths_Å": {"H109–O92": 0.98, "Si71–N106": 1.79, "N105–H109": 1.85, "Si71–O92": 2.52}, "angles_deg": {"N105–H109–O92": 137, "Si71–O92–H109": 93, "O92–Si71–N106": 80}, "imaginary_wavenumber_per_cm": 81, "bonded_neighbours_Å": {"Si71": "O78 1.61, O65 1.62, O66 1.63, N106 1.79", "O92": "H93 0.96, H109 0.98", "N105": "C104 1.32, N106 1.37", "N106": "C102 1.35, N105 1.37, Si71 1.79", "H109": "O92 0.98"}, "bader_charges_e": {"Si71": 3.33, "O92": -1.2, "N105": -0.77, "N106": -1.15, "H109": 0.63}, "gap_eV": {"r²SCAN+rVV10": 5.86, "HSE06-D3(BJ)": 6.72}, "dipole_e_Å": -0.34}, {"state": "the path's end", "is": "a minimum", "energy_eV": -0.23, "lengths_Å": {"H109–O92": 0.98, "Si71–N106": 1.76, "N105–H109": 1.84, "Si71–O92": 3.66}, "bonded_neighbours_Å": {"Si71": "O78 1.59, O65 1.61, O66 1.62, N106 1.76", "O92": "H93 0.96, H109 0.98", "N105": "C104 1.32, N106 1.37", "N106": "C102 1.35, N105 1.37, Si71 1.76", "H109": "O92 0.98"}, "bader_charges_e": {"Si71": 3.33, "O92": -1.2, "N105": -0.77, "N106": -1.17, "H109": 0.63}, "gap_eV": {"r²SCAN+rVV10": 5.86, "HSE06-D3(BJ)": 6.63}, "dipole_e_Å": -0.29}, {"state": "the surface after the step", "is": "a minimum", "lengths_Å": {"Si71–N106": 1.76}, "bonded_neighbours_Å": {"Si71": "O78 1.60, O65 1.60, O66 1.63, N106 1.76", "N105": "C104 1.32, N106 1.37", "N106": "C102 1.36, N105 1.37, Si71 1.76"}, "bader_charges_e": {"Si71": 3.33, "N105": -0.71, "N106": -1.18}, "gap_eV": {"r²SCAN+rVV10": 5.48, "HSE06-D3(BJ)": 6.25}, "band_edges_from_the_vacuum_eV": {"r²SCAN+rVV10": {"highest_filled": -7.7, "lowest_empty": -2.22}, "HSE06-D3(BJ)": {"highest_filled": -8.25, "lowest_empty": -2.01}}, "dipole_e_Å": -0.77}, {"state": "the leaving gas", "is": "a molecule of H₂O", "lengths_Å": {"H109–O92": 0.96}, "bonded_neighbours_Å": {"O92": "H93 0.96, H109 0.96", "H109": "O92 0.96"}, "bader_charges_e": {"O92": -1.14, "H109": 0.57}, "homo_lumo_gap_eV": {"r²SCAN+rVV10": 7.22, "HSE06-D3(BJ)": 7.97}}, {"state": "the settled product", "bonded_neighbours_Å": {"Si71": "O78 1.60, O65 1.60, O66 1.62, N106 1.76", "N105": "C104 1.31, N106 1.38", "N106": "C102 1.36, N105 1.38, Si71 1.76"}, "bader_charges_e": {"Si71": 3.33, "N105": -0.74, "N106": -1.16}, "gap_eV": {"r²SCAN+rVV10": 5.76, "HSE06-D3(BJ)": 6.62}, "dipole_e_Å": -0.68}], "vibrations_at_its_top": {"method": "r²SCAN+rVV10, harmonic, with imaginary wavenumbers written as negative", "moving_atoms": "C2H5N3OSi", "zero_point_energy_less_the_reactants_eV": 0.09, "wavenumbers_per_cm": [3834, 3589, 3498, 3265, 3258, 1545, 1496, 1400, 1334, 1269, 1202, 1171, 1110, 1027, 1001, 971, 933, 915, 879, 833, 699, 682, 655, 587, 579, 518, 477, 430, 377, 243, 210, 147, 126, 101, 60, -56]}, "positions_Å": {"saddle 1": "O65 10.81 1.64 13.45; O66 10.52 -0.85 13.75; Si71 10.32 0.59 14.65; O78 8.75 1.00 14.80; O92 10.72 -0.21 16.07; H93 10.67 -1.16 15.96; C102 12.14 2.90 15.68; N103 12.54 3.48 16.83; C104 11.71 2.98 17.73; N105 10.84 2.15 17.15; N106 11.11 2.09 15.83; H107 12.59 3.09 14.71; H108 11.69 3.20 18.79; H109 10.15 1.51 17.53", "the surface after the step": "O65 10.68 1.83 13.35; O66 10.63 -0.81 13.97; Si71 10.29 0.72 14.44; O78 8.75 0.90 14.82; C102 12.02 2.43 15.74; N103 12.31 2.83 16.96; C104 11.72 1.87 17.74; N105 11.10 0.92 17.07; N106 11.30 1.28 15.76; H107 12.30 2.92 14.83; H108 11.76 1.88 18.81"}}, {"sort": "scission of its N–H bond", "equation": "triazole → C₂H₂N₃* + H*, by N–H scission, opening one of the face's Si–O bonds", "reacting_bonds": {"where_the_path's_search_began": "with the molecule's H brought to an O atom bonded to two Si, and its N to a Si atom bonded to four O, across the bond between those", "bonds_to_form": ["H109–O80", "N106–Si75"], "bonds_to_break": ["N105–H109", "O80–Si75"]}, "outcome": "One saddle was found on the path.", "values": [{"quantity": "barrier, from the bound molecule to the highest saddle", "eV": {"r²SCAN+rVV10": 1.51, "HSE06-D3(BJ)": 1.55, "optB88-vdW": 1.53, "rev-vdW-DF2": 1.48, "ωB97M-V": 1.56}, "agreement": "The slab's 5 methods with dispersion span 0.08 eV, or 5% of r²SCAN+rVV10's value."}, {"quantity": "energy of the highest saddle, from the reactants apart", "eV": {"r²SCAN+rVV10": 0.26, "HSE06-D3(BJ)": 0.32, "optB88-vdW": 0.2, "rev-vdW-DF2": 0.3, "ωB97M-V": 0.31}, "agreement": "The slab's 5 methods with dispersion agree on the sign, and span 0.12 eV, or 46% of r²SCAN+rVV10's value."}, {"quantity": "reaction energy with all the products on the surface, from the reactants apart", "eV": {"r²SCAN+rVV10": -0.12, "HSE06-D3(BJ)": -0.07, "optB88-vdW": -0.13, "rev-vdW-DF2": -0.01, "ωB97M-V": -0.07}, "agreement": "The slab's 5 methods with dispersion agree on the sign, and span 0.12 eV, or 100% of r²SCAN+rVV10's value."}], "states": [{"state": "the saddle", "is": "a saddle", "energy_eV": 0.26, "lengths_Å": {"H109–O80": 1.01, "N106–Si75": 1.83, "N105–H109": 1.6, "O80–Si75": 2.48}, "angles_deg": {"N105–H109–O80": 141, "Si75–O80–H109": 95, "O80–Si75–N106": 74}, "imaginary_wavenumber_per_cm": 102, "bonded_neighbours_Å": {"Si75": "O73 1.61, O64 1.63, O89 1.64, N106 1.83", "O80": "H109 1.01, Si79 1.62", "N105": "C104 1.31, N106 1.37", "N106": "C102 1.36, N105 1.37, Si75 1.83", "H109": "O80 1.01"}, "bader_charges_e": {"Si75": 3.31, "O80": -1.5, "N105": -0.78, "N106": -1.11, "H109": 0.65, "sum over the atoms from the gas": -0.1}, "gap_eV": {"r²SCAN+rVV10": 5.79, "HSE06-D3(BJ)": 6.69}, "dipole_e_Å": -0.56}, {"state": "the path's end", "is": "a minimum", "energy_eV": -0.12, "lengths_Å": {"H109–O80": 0.99, "N106–Si75": 1.75, "N105–H109": 1.71, "O80–Si75": 3.64}, "bonded_neighbours_Å": {"Si75": "O73 1.60, O64 1.61, O89 1.62, N106 1.75", "O80": "H109 0.99, Si79 1.60", "N105": "C104 1.32, N106 1.37", "N106": "C102 1.36, N105 1.37, Si75 1.75", "H109": "O80 0.99"}, "bader_charges_e": {"Si75": 3.33, "O80": -1.51, "N105": -0.77, "N106": -1.18, "H109": 0.65, "sum over the atoms from the gas": -0.13}, "gap_eV": {"r²SCAN+rVV10": 5.47, "HSE06-D3(BJ)": 6.32}, "dipole_e_Å": -0.79}]}], "rates": {"about": "Rates are by transition-state theory, from each named method's energies on r²SCAN+rVV10's structures, with a value for each temperature. The spread is the range of the methods' logarithms. rev-vdW-DF2 and optB88-vdW are close kin, so their agreement shows little. Gases are ideal, with their translation, rigid rotation, symmetry number and spin. Calculated vibrations are r²SCAN+rVV10's harmonic ones, of the whole molecule and of the surface's light atoms that it engages. A small imaginary one counts as real, and any under 50 cm⁻¹ is raised to that. Estimated vibrations come from a rule of ours, which turns a gas's rigid motions into soft vibrations and is fitted to calculated ones, so their prefactors are only typical ones. On 919 calculated states, most of them outside that fit, it misses the free energy's thermal part by 12% on average (about 13-fold in a rate at 280 °C), and by far more with bulky ligands, so it's shifted to match a like calculated state where there is one. Every site is taken to cover 0.2 nm², to match the calculated one, to ignore its neighbours and to trap each molecule that strikes it while it's empty. Desorption follows from that by detailed balance. “At once” marks a constant over kT/h, about 10¹³ s⁻¹, where this theory fails and no spread is given. A reaction's rate is how fast an unreacted site is converted for good, if that were its only reaction. A product can fall back until its by-product leaves, or until a further step uses it up, which is assumed to take a second. Only the time that a site spends unreacted is counted, so a rate can exceed that step's. The rate includes the wait for a molecule, so it can't exceed the collisions, and methods that all reach that limit may still differ on the barrier. Tunnelling, other conformers and a weakly bound molecule's free gliding are left out, so the spread isn't the whole error. These are single steps on an ideal face, and not rates of growth.", "celsius": [150, 250, 350, 450], "gas_pressure_Pa": 10, "log10_collisions_with_a_site_per_second": [4.5, 4.4, 4.4, 4.4], "the_whole_molecule": {"vibrations": "calculated", "entropy_of_adsorption_J_per_mol_K_at_250_C_and_1_bar": -174, "desorption": {"log10_prefactor_per_second_at_250_C": 17.3, "arrhenius_activation_energy_eV_at_250_C": {"r²SCAN+rVV10": 1.16, "rev-vdW-DF2": 1.08, "optB88-vdW": 1.24, "HSE06-D3(BJ)": 1.14, "ωB97M-V": 1.16}, "log10_rate_constant_per_second": {"r²SCAN+rVV10": [3.5, 6.2, 7.9, 9.2], "rev-vdW-DF2": [4.5, 6.9, 8.6, 9.8], "optB88-vdW": [2.6, 5.4, 7.3, 8.7], "HSE06-D3(BJ)": [3.8, 6.4, 8.1, 9.4], "ωB97M-V": [3.5, 6.2, 8.0, 9.2], "spread": [1.9, 1.5, 1.3, 1.1]}}, "log10_share_of_sites_taken_if_it_did_not_react": {"r²SCAN+rVV10": [0.0, -1.7, -3.5, -4.8], "rev-vdW-DF2": [-0.3, -2.5, -4.2, -5.4], "optB88-vdW": [0.0, -1.0, -2.9, -4.3], "HSE06-D3(BJ)": [-0.1, -1.9, -3.7, -5.0], "ωB97M-V": [0.0, -1.7, -3.5, -4.9], "spread": [0.3, 1.5, 1.3, 1.1]}}, "reactions": [{"equation": "OH* + triazole → C₂H₂N₃* + H₂O", "vibrations": "calculated", "over_its_transition_state_from_the_bound_molecule": {"log10_prefactor_per_second_at_250_C": 11.4, "arrhenius_activation_energy_eV_at_250_C": {"r²SCAN+rVV10": 1.39, "rev-vdW-DF2": 1.36, "optB88-vdW": 1.42, "HSE06-D3(BJ)": 1.43, "ωB97M-V": 1.45}, "log10_rate_constant_per_second": {"r²SCAN+rVV10": [-5.2, -2.0, 0.2, 1.7], "rev-vdW-DF2": [-4.7, -1.6, 0.5, 2.0], "optB88-vdW": [-5.5, -2.3, -0.1, 1.5], "HSE06-D3(BJ)": [-5.6, -2.4, -0.1, 1.5], "ωB97M-V": [-5.8, -2.5, -0.3, 1.3], "spread": [1.1, 0.9, 0.8, 0.7]}}, "log10_reverse_rate_constant_per_second": {"r²SCAN+rVV10": [6.1, 7.0, 7.6, 8.0], "rev-vdW-DF2": [5.4, 6.4, 7.1, 7.6], "optB88-vdW": [5.5, 6.5, 7.1, 7.6], "HSE06-D3(BJ)": [4.6, 5.7, 6.5, 7.1], "ωB97M-V": [5.7, 6.7, 7.3, 7.8], "spread": [1.5, 1.3, 1.1, 0.9]}, "desorption_of_its_by_product": {"log10_prefactor_per_second_at_250_C": 15.3, "arrhenius_activation_energy_eV_at_250_C": {"r²SCAN+rVV10": 0.63, "rev-vdW-DF2": 0.6, "optB88-vdW": 0.64, "HSE06-D3(BJ)": 0.63, "ωB97M-V": 0.57}, "log10_rate_constant_per_second": {"r²SCAN+rVV10": [7.8, 9.3, 10.2, 10.9], "rev-vdW-DF2": [8.1, 9.5, 10.4, 11.1], "optB88-vdW": [7.7, 9.2, 10.2, 10.9], "HSE06-D3(BJ)": [7.8, 9.2, 10.2, 10.9], "ωB97M-V": [8.5, 9.8, 10.7, 11.3], "spread": [0.8, 0.6, 0.5, 0.4]}}, "log10_chance_that_a_colliding_molecule_reacts_before_it_leaves": {"r²SCAN+rVV10": [-8.7, -8.2, -7.8, -7.5], "rev-vdW-DF2": [-9.2, -8.6, -8.1, -7.8], "optB88-vdW": [-8.1, -7.7, -7.4, -7.2], "HSE06-D3(BJ)": [-9.4, -8.7, -8.3, -7.9], "ωB97M-V": [-9.3, -8.7, -8.2, -7.9], "spread": [1.3, 1.0, 0.9, 0.7]}, "log10_rate_per_site_per_second_if_it_were_the_only_reaction": {"r²SCAN+rVV10": [-5.2, -3.7, -3.4, -3.1], "rev-vdW-DF2": [-5.0, -4.1, -3.7, -3.4], "optB88-vdW": [-5.5, -3.3, -3.0, -2.8], "HSE06-D3(BJ)": [-5.7, -4.3, -3.9, -3.5], "ωB97M-V": [-5.9, -4.3, -3.8, -3.5], "spread": [0.9, 1.0, 0.9, 0.7]}}, {"equation": "triazole → C₂H₂N₃* + H*, by N–H scission, opening one of the face's Si–O bonds", "note": "By r²SCAN+rVV10 at 150 °C its product mostly falls back, so its rate rests on the assumed further step, and would be higher if that is quicker.", "vibrations": "calculated and estimated", "over_its_transition_state_from_the_bound_molecule": {"log10_prefactor_per_second_at_250_C": 11.4, "log10_rate_constant_per_second": {"r²SCAN+rVV10": [-7.0, -3.4, -1.1, 0.7], "rev-vdW-DF2": [-6.5, -3.1, -0.8, 0.9], "optB88-vdW": [-7.1, -3.6, -1.2, 0.6], "HSE06-D3(BJ)": [-7.4, -3.8, -1.4, 0.4], "ωB97M-V": [-7.6, -3.9, -1.5, 0.3], "spread": [1.1, 0.8, 0.7, 0.6]}}, "log10_rate_per_site_per_second_if_it_were_the_only_reaction": {"r²SCAN+rVV10": [-15.2, -14.3, -14.4, -14.5], "rev-vdW-DF2": [-15.8, -15.4, -15.3, -15.3], "optB88-vdW": [-15.9, -14.2, -14.3, -14.4], "HSE06-D3(BJ)": [-15.6, -14.8, -14.8, -14.8], "ωB97M-V": [-15.8, -14.8, -14.8, -14.8], "spread": [0.7, 1.2, 1.0, 0.9]}}]}, "run_times": ["placing of the adsorbate's starts, by geometry alone: 3 s on 4 vCPUs (AMD EPYC).", "relaxations with a learned potential, and not DFT, 2 runs (109 atoms): 2 to 57 s each on one shared H100.", "anneals by molecular dynamics, and relaxations with a learned potential, and not DFT, 3 runs (106 to 109 atoms): 23 to 81 s each on one shared H100.", "search for poses with the learned potential PET-MAD-S 1.6.0 and D3 (109 atoms): 1,816 s on 16 vCPUs (AMD EPYC).", "r²SCAN+rVV10 relaxation, with the learned potential PET-MAD choosing the steps, 12 runs (101 to 109 atoms): 36 to 304 s each on 16 vCPUs (AMD EPYC, Intel Xeon).", "r²SCAN+rVV10 single point, with a search for lower electronic states, 17 runs (101 to 109 atoms): 42 to 288 s each on 16 vCPUs (AMD EPYC, Intel Xeon).", "r²SCAN+rVV10 relaxation of a molecule in the DFT code, with the learned potential PET-MAD choosing the steps, 2 runs (3 to 8 atoms): 16 to 40 s each on 8 vCPUs (AMD EPYC, Intel Xeon).", "r²SCAN+rVV10 single point of a molecule in the DFT code, with a search for lower electronic states, 2 runs (3 to 8 atoms): 13 to 40 s each on 8 vCPUs (AMD EPYC).", "search for the step's paths with the learned potential PET-MAD and D3(BJ), 2 runs (109 atoms): 3,986 to 6,040 s each on 16 vCPUs (AMD EPYC).", "first guesses at the step's saddles with the learned potential PET-MAD and D3(BJ), 2 runs (109 atoms): 340 to 347 s each on 16 vCPUs (Intel Xeon).", "searches for saddles and their ends with a learned potential, and not DFT, 6 runs (109 atoms): 25 to 456 s each on one shared H100.", "turning groups about their bonds, with no energies, 2 runs: 2 to 3 s each on 4 vCPUs (AMD EPYC, Intel Xeon).", "checks of the proposed structures with the learned potential PET-MAD and D3(BJ), 2 runs (109 atoms): 361 to 1,785 s each on 8 vCPUs (Intel Xeon).", "r²SCAN+rVV10 search for saddles and their ends in the DFT code, with the learned potential PET-MAD choosing the steps, 2 runs (109 atoms): 842 to 1,161 s each on 32 vCPUs (AMD EPYC).", "rev-vdW-DF2 single point, with a search for lower electronic states, 3 runs (101 to 109 atoms): 30 to 104 s each on 16 vCPUs (AMD EPYC, Intel Xeon).", "optB88-vdW single point, with a search for lower electronic states, 3 runs (101 to 109 atoms): 28 to 48 s each on 16 vCPUs (AMD EPYC).", "HSE06-D3(BJ) single point, with a search for lower electronic states, 2 runs (106 to 109 atoms): 19 s each on one H100.", "ωB97M-V single point, with a search for lower electronic states, 2 runs (106 to 109 atoms): 31 s each on one H100.", "rev-vdW-DF2 single point of a molecule in the DFT code, with a search for lower electronic states, 2 runs (3 to 8 atoms): 11 to 18 s each on 8 vCPUs (AMD EPYC).", "optB88-vdW single point of a molecule in the DFT code, with a search for lower electronic states, 2 runs (3 to 8 atoms): 11 to 40 s each on 8 vCPUs (AMD EPYC, Intel Xeon).", "HSE06-D3(BJ) single point of a molecule in the DFT code, with a search for lower electronic states, 2 runs (3 to 8 atoms): 12 to 42 s each on 8 vCPUs (AMD EPYC, Intel Xeon).", "ωB97M-V single point of a molecule in the DFT code, with a search for lower electronic states, 2 runs (3 to 8 atoms): 32 to 53 s each on 8 vCPUs (AMD EPYC).", "HSE06-D3(BJ) single point, with a search for lower electronic states (101 atoms): 16 s on one H200.", "ωB97M-V single point, with a search for lower electronic states (101 atoms): 32 s on one H200.", "rev-vdW-DF2 single points on 6 structures in the DFT code, with a search for lower electronic states (109 atoms): 670 s on 16 vCPUs (Intel Xeon).", "optB88-vdW single points on 6 structures in the DFT code, with a search for lower electronic states (109 atoms): 667 s on 16 vCPUs (Intel Xeon).", "HSE06-D3(BJ) single points on 6 structures in the DFT code, with a search for lower electronic states (109 atoms): 100 s on one H100.", "ωB97M-V single points on 6 structures in the DFT code, with a search for lower electronic states (109 atoms): 194 s on one H100.", "rev-vdW-DF2 single points on 3 structures in the DFT code, with a search for lower electronic states (109 atoms): 172 s on 16 vCPUs (Intel Xeon).", "optB88-vdW single points on 3 structures in the DFT code, with a search for lower electronic states (109 atoms): 113 s on 16 vCPUs (AMD EPYC).", "HSE06-D3(BJ) single points on 3 structures in the DFT code, with a search for lower electronic states (109 atoms): 52 s on one H100.", "ωB97M-V single points on 3 structures in the DFT code, with a search for lower electronic states (109 atoms): 98 s on one H100.", "r²SCAN+rVV10 force constants by finite differences in the DFT code, 11 runs (101 to 109 atoms): 181 to 869 s each on 16 vCPUs (AMD EPYC, Intel Xeon).", "r²SCAN+rVV10 force constants by finite differences in the DFT code, 2 runs (3 to 8 atoms): 94 to 388 s each on 8 vCPUs (Intel Xeon).", "single points of a molecule or a capped cluster in HSE06-D3(BJ), ωB97M-V, r²SCAN+rVV10, in a triple-zeta basis, in the DFT code, 9 runs (3 to 17 atoms): 10 to 74 s each on 8 vCPUs (AMD EPYC, Intel Xeon).", "CCSD(T) of a molecule or a capped cluster in a triple-zeta basis, with MP2 in a quadruple-zeta one, in the DFT code, 3 runs (3 to 9 atoms): 4 to 86 s each on 8 vCPUs (AMD EPYC, Intel Xeon).", "CCSD(T) of a molecule or a capped cluster in a triple-zeta basis, with MP2 in a quadruple-zeta one, in the DFT code, 5 runs (17 atoms): 44 to 600 s each on 32 vCPUs (Intel Xeon).", "CCSD(T) of a molecule or a capped cluster in a triple-zeta basis, with MP2 in a quadruple-zeta one, in the DFT code (14 atoms): 38 s on 16 vCPUs (AMD EPYC)."]}